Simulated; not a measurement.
{"property": "hyperfine couplings of a paramagnetic defect, as ESR and ENDOR would see them", "host": "zircon, ZrSiO₄", "formula": "ZrSiO4", "defect": "Al on a site of Si next to Y on a site of Zr", "symbol": "Al_Si–Y_Zr", "charge": -1, "spin_S": "1/2", "method": "Every coupling is calculated by DFT, and not measured, in the plane-wave PAW program VASP 6.6.1 (a patched build), with the tensors as in Szász, Hornos, Marsman and Gali (Phys. Rev. B 88, 075202). Each is under its method's name: the screened hybrid HSE06; DD-PBE0, an unscreened hybrid with a share of 1/ε∞ = 0.257 of exact exchange (with ε∞ from r²SCAN in our DFT code); the meta-GGA r²SCAN; or the GGA PBEsol. With less exact exchange a trapped carrier tends to spread further. The cell has 180 sites, on r²SCAN's lattice from our DFT code, with the Γ point alone, a cutoff of 400 eV and the PAW files Al_GW, O, Si_GW, Y_sv and Zr_sv_GW. The starting structure and the spin came from an earlier search over sites, shapes and spins, in r²SCAN and HSE06 in our DFT code. HSE06 relaxed it at that spin, aiming at forces under 0.05 eV/Å. Each method was then made self-consistent at that one structure and spin, from HSE06's orbitals. The contact term includes VASP's perturbative term for the core's polarisation at O, which VASP finds with a GGA's potential in every method. It leaves out the frozen core's polarisation at Al, Si, Y and Zr. The calculation is scalar-relativistic, with no spin–orbit coupling, and so has no g shift and no orbital term. It has no vibrations either. Nuclear spins, moments and abundances are from EasySpin's table, after Stone (IAEA INDC(NDS)-0658 and 0650).", "lab_check": "For nuclei other than transition-metal guests' own, the method passed its check against 73 measured couplings of 45 centres: HSE06's median error in a coupling's size was 7%, with 65 within 30%. DD-PBE0's was 7%, r²SCAN's 10% and PBEsol's 19%. HSE06's median error in 16 measured quadrupole couplings' sizes was 8%, and 58 of 71 centres had the point group of their source's model. Signs weren't checked, and many of the measured values were read from abstracts or from others' tables. Another 8 measured centres have no finished calculation.", "known_error": "In tests in HSE06 on a few centres, the largest coupling of the atom with the most spin changed by up to 7% in a cell twice as large (5 centres, in SiC, AlN, Si₃N₄ and HfO₂), by up to 3% with a higher cutoff and finer grids (9 centres), and by under 1% when relaxed further (10). In the first two of those tests, weaker couplings changed by up to 11% and 6%. All of those were at the Γ point. For five more centres in smaller cells of InGaZnO₄, In₂O₃ and ZnO, three of them at a mean-value point, the higher cutoff and finer grids changed none by over 4%. In narrower gaps the spin reaches further, and the errors are larger: for Se⁺ in Si, in PBEsol, 512 sites on a mesh changed the nearest Si's coupling by about 20%, and a weaker one by over a factor of two. Each PAW file was tested on a few small radicals or free ions, against all-electron X2C in PySCF in the same functional, with the coupling's operator by our own code. Each isotope below has VASP's error in a for the worst test with s-like spin, and for the worst with pure p or d spin, whose a comes from polarisation alone, where there was such a test. Those errors are percentages of the all-electron HSE06 value, and a positive one lies on the side away from zero. With p or d spin, much of r²SCAN's and PBEsol's difference from HSE06 in a is this error in the core's treatment, so b and the atoms' spins compare the functionals more fairly. The field gradients weren't tested in that way. Quadrupole couplings of B, Zn, Ga, Ge and In may be somewhat off. Searching 61 defects again, with three times the random moves, found a lower state at 7 of their 183 stable charges (4%).", "definitions": "Couplings are for H = S·A·I, with the state's whole spin S, and include the sign of the isotope's magnetic moment. The isotropic part a is the contact term. The axial part b is half of the dipolar principal value of largest size, so an axial tensor has a + 2b along its axis and a − b across it. At g = 2, 28.0 MHz splits a line by 1 mT. Vzz is the electric field gradient's principal value of largest size, and η is |Vxx − Vyy|/|Vzz|. In the methods other than HSE06, b and Vzz are from the principal values whose axes lie nearest to HSE06's. An atom's spin is the net spin, in electrons, of all the space that is nearer to it than to any other atom, so a vacancy's is shared among its neighbours. The parts by angular momentum are those within its PAW sphere, which misses much of a diffuse orbital and can take in some of a neighbour's. Places are in Å from the defect's middle. They and the axes are in the Cartesian frame of the primitive cell below. A small v is a vacancy.", "notes": ["The quadrupole coupling of Al may be somewhat too small, through its PAW file.", "A small a of Zr is rough, and wasn't used in finding the point group. The couplings were calculated with VASP's fine grid doubled. "], "structure_in_HSE06": {"in_words": "One Al lies on a 4-fold site of Si, with 4 O at 1.70 to 1.80 Å. One Y lies on an 8-fold site of Zr, with 8 O at 2.18 to 2.41 Å. Those two atoms are 3.95 Å apart.", "atoms_as_element_x_y_z_spin": ["Al 0.00 1.81 0.79 0.00", "Y 0.00 -1.81 -0.79 0.00", "O 0.00 2.93 -0.49 0.02", "O -1.27 1.63 1.92 0.02", "O 1.27 1.63 1.92 0.02", "O 0.00 0.45 -0.39 0.87", "O 0.00 -3.95 -0.38 0.00", "O 2.19 -1.70 -1.16 0.00", "O -2.19 -1.70 -1.16 0.00", "O 0.00 -2.98 -2.79 0.00", "O -1.26 -1.70 1.23 0.01", "O 1.26 -1.70 1.23 0.01", "O 0.00 -0.44 -2.78 0.00", "Zr 0.00 1.59 3.73 0.00"]}, "spin_on_all_atoms_by_element": {"HSE06": {"Al": 0.0, "O": 1.02, "Si": 0.0, "Y": 0.0, "Zr": -0.01}, "DD-PBE0": {"Al": 0.0, "O": 1.02, "Si": 0.0, "Y": 0.0, "Zr": -0.01}, "r²SCAN": {"Al": -0.01, "O": 1.03, "Si": 0.0, "Y": -0.01, "Zr": -0.02}, "PBEsol": {"Al": -0.01, "O": 1.03, "Si": 0.0, "Y": 0.0, "Zr": -0.02}}, "isotopes": {"²⁷Al": {"I": "5/2", "γ/2π_MHz/T": 11.103, "Q_barn": 0.1466, "natural_abundance_percent": 100.0, "tests_on_radicals": {"with s-like spin": {"all_electron_a_in_HSE06_MHz": 640, "VASP's_error_percent": {"HSE06": -1, "r²SCAN": -5, "PBEsol": 0}}, "with pure p spin": {"all_electron_a_in_HSE06_MHz": -118, "VASP's_error_percent": {"HSE06": 4, "r²SCAN": 11, "PBEsol": -4}}, "VASP's_error_in_b_in_HSE06_percent": 0}}, "⁸⁹Y": {"I": "1/2", "γ/2π_MHz/T": -2.095, "natural_abundance_percent": 100.0, "tests_on_radicals": {"with pure d spin": "none", "with s-like spin": {"all_electron_a_in_HSE06_MHz": -782, "VASP's_error_percent": {"HSE06": 3, "r²SCAN": 4, "PBEsol": 3}}, "VASP's_error_in_b_in_HSE06_percent": 8}}, "¹⁷O": {"I": "5/2", "γ/2π_MHz/T": -5.774, "Q_barn": -0.0256, "natural_abundance_percent": 0.038, "tests_on_radicals": {"with s-like spin": {"all_electron_a_in_HSE06_MHz": -275, "VASP's_error_percent": {"HSE06": 3, "r²SCAN": 15, "PBEsol": 6}}, "with pure p spin": {"all_electron_a_in_HSE06_MHz": -58.8, "VASP's_error_percent": {"HSE06": 5, "r²SCAN": 69, "PBEsol": 19}}, "VASP's_error_in_b_in_HSE06_percent": 2}}, "⁹¹Zr": {"I": "5/2", "γ/2π_MHz/T": -3.975, "Q_barn": -0.176, "natural_abundance_percent": 11.22, "tests_on_radicals": {"with pure d spin": {"all_electron_a_in_HSE06_MHz": 241, "VASP's_error_percent": {"HSE06": 16, "r²SCAN": 58}}, "with s-like spin": {"all_electron_a_in_HSE06_MHz": -255, "VASP's_error_percent": {"HSE06": -12, "r²SCAN": -9, "PBEsol": -10}}, "VASP's_error_in_b_in_HSE06_percent": 0}}, "²⁹Si": {"I": "1/2", "γ/2π_MHz/T": -8.465, "natural_abundance_percent": 4.6832, "tests_on_radicals": {"with s-like spin": {"all_electron_a_in_HSE06_MHz": -416, "VASP's_error_percent": {"HSE06": 1, "r²SCAN": -5, "PBEsol": 2}}, "with pure p spin": {"all_electron_a_in_HSE06_MHz": -145, "VASP's_error_percent": {"HSE06": 3, "r²SCAN": -15, "PBEsol": 8}}, "VASP's_error_in_b_in_HSE06_percent": -1}}}, "about_the_shells": "No symmetry was imposed on the runs. The approximate point group has those of the crystal's operations that keep the nearby atoms within 0.07 Å (0.2 Å in a flexible network, if its bonds match), and the main spins and their couplings within 15%, in HSE06 or on a mesh if one was run. Spins and tensors are averaged over it, since the supercell and its k-point often have less symmetry than the defect. Where they split like nuclei by more than that, the group found is too low. A shell is the nuclei of one element that lie about as far from the defect's middle and whose principal values match within about 5% of the largest, by symmetry or by chance. Its values are their mean, and its place, neighbours and axis are those of one of them. Only the defect's own atoms, those with the most spin and the most strongly coupled are given, and none that lies nearly as close to the defect's image in the next cell. The values are for one frozen structure, whose spin can be gathered on fewer atoms than ESR finds. A real centre that hops or tunnels between like distortions shows their average, and one on another of the host's sites may differ.", "approximate_point_group": "Cs", "shells": [{"nucleus": "²⁷Al", "count": 1, "role": "the defect's own", "place_Å": "0.00 1.81 0.79", "from_the_nearest_atom_with_the_most_spin_Å": 1.8, "neighbours": "4 O at 1.70 to 1.80 Å", "spin_on_each_atom": {"HSE06": -0.004, "DD-PBE0": -0.004, "r²SCAN": -0.008, "PBEsol": -0.005}, "spin_in_its_sphere_in_HSE06": {"s": -0.003, "p": -0.006, "d": 0.001}, "isotropic_a_MHz": {"HSE06": -23.1, "DD-PBE0": -23.0, "r²SCAN": -24.4, "PBEsol": -20.3}, "axial_b_MHz": {"HSE06": 1.48, "DD-PBE0": 1.49, "r²SCAN": 1.21, "PBEsol": 0.9}, "principal_values_in_HSE06_MHz": [-25.0, -24.2, -20.2], "axis_of_b_in_HSE06": "0.00 0.65 0.76", "quadrupole_coupling_eQVzz/h_MHz": {"HSE06": -13.3, "DD-PBE0": -13.4, "r²SCAN": -12.4, "PBEsol": -12.1}, "η_in_HSE06": 0.91}, {"nucleus": "⁸⁹Y", "count": 1, "role": "the defect's own", "place_Å": "0.00 -1.81 -0.79", "from_the_nearest_atom_with_the_most_spin_Å": 2.3, "neighbours": "8 O at 2.18 to 2.41 Å", "spin_on_each_atom": {"HSE06": -0.004, "DD-PBE0": -0.004, "r²SCAN": -0.005, "PBEsol": -0.004}, "spin_in_its_sphere_in_HSE06": {"s": -0.001, "p": -0.004, "d": -0.005}, "isotropic_a_MHz": {"HSE06": 4.52, "DD-PBE0": 4.52, "r²SCAN": 4.75, "PBEsol": 3.28}, "axial_b_MHz": {"HSE06": 0.22, "DD-PBE0": 0.23, "r²SCAN": 0.22, "PBEsol": 0.1}, "principal_values_in_HSE06_MHz": [4.95, 4.39, 4.21], "axis_of_b_in_HSE06": "0.00 0.97 0.25"}, {"nucleus": "¹⁷O", "count": 1, "role": "the one with the most spin in HSE06", "place_Å": "0.00 0.45 -0.39", "neighbours": "1 Al at 1.80 Å, 1 Zr at 2.28 Å and 1 Y at 2.30 Å", "spin_on_each_atom": {"HSE06": 0.868, "DD-PBE0": 0.875, "r²SCAN": 0.749, "PBEsol": 0.554}, "spin_in_its_sphere_in_HSE06": {"s": 0.012, "p": 0.683}, "isotropic_a_MHz": {"HSE06": -43.7, "DD-PBE0": -44.2, "r²SCAN": -85.2, "PBEsol": -18.4}, "core's_part_of_a_in_HSE06_MHz": 107, "axial_b_MHz": {"HSE06": -128, "DD-PBE0": -129, "r²SCAN": -112, "PBEsol": -80.2}, "principal_values_in_HSE06_MHz": [-299, 85.4, 82.5], "axis_of_b_in_HSE06": "1.00 0.00 0.00", "quadrupole_coupling_eQVzz/h_MHz": {"HSE06": -15.3, "DD-PBE0": -15.5, "r²SCAN": -13.0, "PBEsol": -8.69}, "η_in_HSE06": 0.08}, {"nucleus": "¹⁷O", "count": 2, "place_Å": "2.07 1.56 -1.82", "from_the_nearest_atom_with_the_most_spin_Å": 2.74, "neighbours": "1 Si at 1.63 Å and 2 Zr at 2.13 to 2.31 Å", "spin_on_each_atom": {"HSE06": 0.032, "DD-PBE0": 0.031, "r²SCAN": 0.042, "PBEsol": 0.047}, "spin_in_its_sphere_in_HSE06": {"s": 0.001, "p": 0.029}, "isotropic_a_MHz": {"HSE06": -6.58, "DD-PBE0": -6.6, "r²SCAN": -7.75, "PBEsol": -3.72}, "core's_part_of_a_in_HSE06_MHz": 4.81, "axial_b_MHz": {"HSE06": -6.08, "DD-PBE0": -5.93, "r²SCAN": -7.55, "PBEsol": -7.69}, "principal_values_in_HSE06_MHz": [-18.7, -0.58, -0.43], "axis_of_b_in_HSE06": "0.63 0.58 -0.51", "quadrupole_coupling_eQVzz/h_MHz": {"HSE06": 2.9, "DD-PBE0": 2.89, "r²SCAN": 2.61, "PBEsol": 2.37}, "η_in_HSE06": 0.87}, {"nucleus": "⁹¹Zr", "count": 1, "place_Å": "0.00 1.66 -2.33", "from_the_nearest_atom_with_the_most_spin_Å": 2.28, "neighbours": "8 O at 2.11 to 2.28 Å", "spin_on_each_atom": {"HSE06": -0.012, "DD-PBE0": -0.012, "r²SCAN": -0.012, "PBEsol": -0.01}, "spin_in_its_sphere_in_HSE06": {"s": -0.002, "p": -0.001, "d": -0.009}, "isotropic_a_MHz": {"HSE06": 7.87, "DD-PBE0": 8.34, "r²SCAN": 7.02, "PBEsol": 5.45}, "axial_b_MHz": {"HSE06": 0.4, "DD-PBE0": 0.4, "r²SCAN": 0.46, "PBEsol": 0.37}, "principal_values_in_HSE06_MHz": [8.66, 7.74, 7.19], "axis_of_b_in_HSE06": "0.00 -0.62 0.78", "quadrupole_coupling_eQVzz/h_MHz": {"HSE06": -16.6, "DD-PBE0": -16.8, "r²SCAN": -14.4, "PBEsol": -11.0}, "η_in_HSE06": 0.39}, {"nucleus": "²⁹Si", "count": 2, "place_Å": "3.30 1.59 -0.75", "from_the_nearest_atom_with_the_most_spin_Å": 3.51, "neighbours": "4 O at 1.62 to 1.63 Å", "spin_on_each_atom": {"HSE06": 0.0, "DD-PBE0": 0.0, "r²SCAN": -0.001, "PBEsol": 0.0}, "isotropic_a_MHz": {"HSE06": 1.28, "DD-PBE0": 1.24, "r²SCAN": 1.78, "PBEsol": 1.95}, "axial_b_MHz": {"HSE06": -0.33, "DD-PBE0": -0.33, "r²SCAN": -0.28, "PBEsol": -0.2}, "principal_values_in_HSE06_MHz": [1.65, 1.57, 0.62], "axis_of_b_in_HSE06": "0.93 0.35 -0.08"}, {"nucleus": "²⁹Si", "count": 1, "place_Å": "0.00 -1.70 2.25", "from_the_nearest_atom_with_the_most_spin_Å": 3.41, "neighbours": "4 O at 1.62 to 1.63 Å", "spin_on_each_atom": {"HSE06": 0.0, "DD-PBE0": 0.0, "r²SCAN": -0.001, "PBEsol": -0.001}, "isotropic_a_MHz": {"HSE06": 0.74, "DD-PBE0": 0.69, "r²SCAN": 1.72, "PBEsol": 2.48}, "axial_b_MHz": {"HSE06": -0.31, "DD-PBE0": -0.31, "r²SCAN": -0.26, "PBEsol": -0.2}, "principal_values_in_HSE06_MHz": [1.11, 0.98, 0.12], "axis_of_b_in_HSE06": "0.00 -0.61 0.79"}, {"nucleus": "²⁹Si", "count": 1, "place_Å": "0.00 -1.70 -3.79", "from_the_nearest_atom_with_the_most_spin_Å": 4.02, "neighbours": "4 O at 1.61 to 1.63 Å", "spin_on_each_atom": {"HSE06": 0.0, "DD-PBE0": 0.0, "r²SCAN": 0.0, "PBEsol": 0.0}, "isotropic_a_MHz": {"HSE06": 0.7, "DD-PBE0": 0.69, "r²SCAN": 0.79, "PBEsol": 0.42}, "axial_b_MHz": {"HSE06": -0.21, "DD-PBE0": -0.21, "r²SCAN": -0.19, "PBEsol": -0.15}, "principal_values_in_HSE06_MHz": [0.94, 0.89, 0.27], "axis_of_b_in_HSE06": "0.00 0.51 0.86"}], "agreement_between_methods": {"about": "Each is against HSE06. The overlap is 1 − Σ|s − s′|/Σ(|s| + |s′|) over all atoms, and is 1 where their spins are the same. The counts and the mean are over the shells above that have a principal value of 5 MHz or more in HSE06, and the mean is of the changes' sizes, in the principal value whose axis lies nearest to that of HSE06's largest. DD-PBE0 has nearly HSE06's share of exact exchange in this host, so their agreement is little test.", "DD-PBE0": {"overlap_of_the_atoms'_spins": 0.99, "shells_with_the_same_sign_of_a": "4 of 4", "same_strongest_shell": true, "mean_change_in_the_largest_principal_value_percent": 2}, "r²SCAN": {"overlap_of_the_atoms'_spins": 0.88, "shells_with_the_same_sign_of_a": "4 of 4", "same_strongest_shell": true, "mean_change_in_the_largest_principal_value_percent": 10}, "PBEsol": {"overlap_of_the_atoms'_spins": 0.69, "shells_with_the_same_sign_of_a": "4 of 4", "same_strongest_shell": true, "mean_change_in_the_largest_principal_value_percent": 21}}, "host_crystal": {"space_group": "I4_1/amd", "primitive_cell_Å": ["3.3114 3.3114 2.9940", "-3.3114 -3.3114 2.9940", "3.3114 -3.3114 -2.9940"], "supercell_matrix": [[-3, -2, -2], [2, 0, -1], [0, -1, 2]], "nearest_image_Å": 13.8}, "run_times": ["a rough start in PBEsol or PBEsol+U, an HSE06 relaxation, and the couplings in HSE06 and then in the three other methods, in VASP (180 atoms): 14,836 s on 16 vCPUs (AMD EPYC)."]}